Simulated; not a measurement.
{"formula": "NiNb2O6", "space_group": "P4_2/mnm", "property": "electronic permittivity and Born charges", "method": {"name": "HSE06 perturbation theory, with the ions held, on the structure from r²SCAN+U (U = 2.4 eV on Ni), in its magnetic order and averaged over that order's domains", "program": "dft", "known_error": "In our tests of HSE06 on 15 magnetic insulators, beside four in which it gave no value or didn't finish, the electronic permittivity was typically 6% from the measured one, and no crystal's mean error was much over 10%, except in two compounds of Eu, whose values were 20 and 51% too high."}, "notes": ["The indices and the reflectance, at normal incidence, hold well below the gap and above the vibrations, and the polarisability is by Clausius and Mossotti's relation. A single permittivity is a mean over directions, and the single index and the reflectance follow from the mean electronic permittivity. The principal indices are listed lowest first, and the birefringence is their spread.", "Tensors have x along a and y in the plane of a and b, and a Born tensor is that of the atom at its site's listed position, with a row for each direction of the field. An element's sites are numbered in the structure's order.", "The remaining notes are on the crystal's structure and ground state.", "In our tests on oxides of divalent Mn or Ni, the gap in r²SCAN with a U was mostly too narrow, by up to 1.8 eV.", "r²SCAN+U can choose the wrong magnetic order, or give one to a crystal that really has none."], "caution": "Some of these results are doubtful; see the notes after them.", "structure": {"cell": {"a": 4.733, "c": 9.098}, "sites": [["Ni", "2a", 0, 0, 0], ["Nb", "4e", 0, 0, 0.3315], ["O", "4f", 0.3097, 0.3097, 0], ["O", "8j", 0.2976, 0.2976, 0.3262]], "relaxed_in": "r²SCAN+U (U = 2.4 eV on Ni)", "starting_structure": "a calculated one from the Materials Project"}, "values": {"electronic_permittivity": 5.49, "refractive_index": 2.34, "principal_refractive_indices": [2.306, 2.306, 2.414], "birefringence": 0.109, "reflectance_below_the_gap": 0.161, "electronic_polarisability_Å3_per_formula_unit": 14.6, "electronic_permittivity_tensor": [[5.32, 0, 0], [0, 5.32, 0], [0, 0, 5.83]], "born_charges_e": [{"site": "Ni", "mean": 2.29, "tensor": [[2.2, 0.36, 0], [0.36, 2.2, 0], [0, 0, 2.46]]}, {"site": "Nb", "mean": 7.71, "tensor": [[7.36, 0.93, 0], [0.93, 7.36, 0], [0, 0, 8.42]]}, {"site": "O1", "mean": -2.76, "tensor": [[-2.01, -0.8, 0], [-0.8, -2.01, 0], [0, 0, -4.26]]}, {"site": "O2", "mean": -3.05, "tensor": [[-3.22, -1.97, 0.91], [-1.97, -3.22, 0.91], [0.78, 0.78, -2.69]]}]}, "ground_state": {"method": "r²SCAN+U", "program": "dft", "energy_above_hull_meV_per_atom": 30, "magnetic_order": "antiferromagnetic"}, "notes_on_the_results": {"notes": ["The field's k-mesh was a little too coarse. So HSE06's response is corrected by half of the change that PBEsol+U shows from that mesh to a converged one, since HSE06's electronic permittivity changed by about that share in our tests. Uncorrected, the mean electronic permittivity is 5.42.", "The structure's stability wasn't tested in HSE06. In r²SCAN+U a vibration at Γ is imaginary, at 101i cm⁻¹.", "The remaining notes are on the crystal's structure and ground state.", "The crystal lies 30 meV per atom above another structure of this formula, a measured one (COD 2002316) in space group Pbcn."]}, "run_times": {"this_property": ["HSE06 single point (36 atoms, 12 k-points, spin-polarised): 1.9 min on 16 vCPUs (AMD EPYC).", "HSE06 DFPT permittivity and Born charges with their ground state (36 atoms, 12 k-points, spin-polarised): 43 min on 32 vCPUs (AMD EPYC).", "PBEsol+U single point (36 atoms, 24 k-points, spin-polarised): 47 s on 4 vCPUs (AMD EPYC).", "PBEsol+U single point (36 atoms, 90 k-points, spin-polarised): 29 s on 16 vCPUs (AMD EPYC).", "PBEsol+U single point with band energies, 2 runs (36 atoms, 90 k-points, spin-polarised): 23 s (bands at 8 k-points) and 71 s (bands at 55 k-points) on 16 vCPUs (AMD EPYC).", "PBEsol+U DFPT permittivity and Born charges with their ground state, 2 runs (36 atoms, spin-polarised): 3.6 min (12 k-points) and 8.3 min (32 k-points, 32-point k-mesh for the field's response in a reduced basis) on 16 vCPUs (AMD EPYC).", "Together these used 27 vCPU-hours."]}}